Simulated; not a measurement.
{"formula": "NaHg2OsO4", "space_group": "I-4m2", "property": "magnetic ground state among collinear orders", "method": {"name": "r²SCAN+rVV10", "program": "dft", "known_error": "On insulators without a U in our tests, it told rightly whether a magnet has a net moment or is an antiferromagnet in 124 of 135, missed measured ordered moments by 0.4 μB on average, and gave an order to 9 of 22 that really have none. Its competing phases and elements may have used any of our builds. Put on one zero, their energies agreed within 0.13 meV per atom in nine of ten, but about one magnetic run in fifty ended in another state."}, "notes": ["The moments are spins alone, and a site's is that within a sphere whose radius is about 0.4 of its atom's shortest bond. That holds only a third to three quarters of a 4d or 5d ion's spin.", "The values with spin–orbit coupling rest on a further run, with no atom moved and the spins started along c. All the others leave it out.", "Without a U, the gap in r²SCAN+rVV10 of a compound with moments on an open d shell can be several times too narrow.", "The magnetic orders were compared without spin–orbit coupling, which is strong on Os, and can change which is lowest."], "caution": "Some of these results are doubtful; see the notes after them.", "structure": {"cell": {"a": 6.73, "c": 7.916}, "sites": [["Na", "2a", 0, 0, 0], ["Hg", "2b", 0, 0, 0.5], ["Hg", "2c", 0, 0.5, 0.25], ["Os", "2d", 0, 0.5, 0.75], ["O", "8i", 0.296, 0, 0.1153]], "relaxed_in": "r²SCAN+rVV10", "starting_structure": "a calculated one from the Alexandria database"}, "values": {"magnetic_order": "antiferromagnetic", "kind_of_order_is_decided_in_this_method": true, "net_moment_μB_per_formula_unit": 0.0, "site_moments_μB": {"Os": [0.31, -0.31], "O": [0.09, -0.09]}, "with_spin_orbit": {"sizes_of_spin_moments_μB": {"Os": 0.31}}, "without_it_on_the_same_k_points": {"sizes_of_spin_moments_μB": {"Os": 0.31}}, "list_of_orders": [{"order": "the ground state's order (spins opposed in all of the Os–Os pairs at 6.19 Å and none at 6.73 Å)", "energy_meV_per_magnetic_atom": -2.5}, {"order": "spins opposed in half of the Os–Os pairs at 6.19 Å and half at 6.73 Å", "energy_meV_per_magnetic_atom": -1.6}, {"order": "spins opposed in half of the Os–Os pairs at 6.19 Å and all at 6.73 Å", "energy_meV_per_magnetic_atom": -1.3}, {"order": "parallel spins", "energy_meV_per_magnetic_atom": 0}]}, "ground_state": {"method": "r²SCAN+rVV10", "program": "dft", "energy_above_hull_meV_per_atom": 168}, "notes_on_the_results": {"notes": ["By their coarse meshes of k-points, the list's energies can be several meV off.", "Spins are opposed in all of the Os–Os pairs at 6.19 Å and in none at 6.73 Å. The spins form alternating (001) layers, 4.0 Å apart. With its spins parallel, the net moment is 1.00 μB per formula unit, which counts the spin outside the spheres too.", "This is the lowest state found from eight collinear starts. The list's distances and energies, per Os, are from rougher runs with fewer k-points, on the structure relaxed from parallel spins. With the full k-points, and relaxed only where that promised a gain, this state lies 2.5 meV per Os below parallel spins. Relaxing this order promised next to no gain, so its structure is the one to which the parallel start relaxed. The list leaves out the state without moments, which lies at +232."]}}